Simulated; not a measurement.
{"formula": "BaScSb", "space_group": "P4/nmm", "property": "Bader charges", "method": {"name": "r²SCAN+rVV10, with Bader's analysis of the density", "program": "our DFT code", "known_error": "In our tests on over 100 crystals, our DFT code's and VASP's mean charges of an element differed by 0.01 e in the median, and by about 0.3 e at most, in perchlorates, where our DFT code's match a calculation with all the electrons."}, "notes": ["A Bader charge is not an oxidation state: in a salt it's usually smaller, and in an alloy it also counts how the atoms share the space.", "Our own script averages the atoms' charges, and gives any maximum of the density on a bond between two like atoms of a non-metal or metalloid to those atoms.", "Electrons between the atoms, as in an electride, count as an atom's unless the density has a maximum there.", "The values leave out spin–orbit coupling.", "The remaining notes are on the crystal's structure and ground state.", "r²SCAN+rVV10 can give a metal moments that are too large, or that the real one lacks, and can choose the wrong order."], "values": {"mean_charges_e": {"Ba": 1.03, "Sc": 1.14, "Sb": -2.17}, "mean_basin_volumes_Å3": {"Ba": 32.7, "Sc": 16.7, "Sb": 48.6}}, "structure": {"origin_choice": 2, "cell": {"a": 4.707, "c": 8.842}, "sites": [["Ba", "2c", 0.25, 0.25, 0.3537], ["Sc", "2a", 0.75, 0.25, 0], ["Sb", "2c", 0.25, 0.25, 0.782]], "relaxed_in": "r²SCAN+rVV10", "starting_structure": "a calculated one from the Alexandria database"}, "ground_state": {"method": "r²SCAN+rVV10", "program": "our DFT code", "energy_above_hull_meV_per_atom": 62, "magnetic_order": "ferromagnetic"}, "run_times": {"this_property": ["Our DFT code, r²SCAN+rVV10 single point with Bader charges (6 atoms, 512 k-points, spin-polarised): 39 s on 16 vCPUs (Intel Xeon)."]}}